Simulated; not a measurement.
{"subject": "A step of wet etching: the Si–O bond of Si(OH)F₂–OH, attacked in water by HF with H₃O⁺, with 3 further water molecules", "context": "The molecule can be a dissolved product of etching. The etchant is met in acidified HF. Clusters and etchants are crossed systematically, so this needn't be a workable etch, and one step's rate isn't a film's etch rate.", "cluster_smiles": "O[Si:1](F)(F)[OH:2]", "etchant_smiles": "[FH:3].[OH3+]", "numbered_atoms": "1 is the centre, 2 leaves it, and 3 or an atom like it attacks. Protons on N, O, S and halogens are free to move, so the names are of the starting forms.", "total_charge": 1, "method": {"search": "A learned potential (OrbMol-v2), with a correction for the solvent that we fitted to DFT, searched at random for the complexes, intermediates and saddles, with protons passing directly or by way of the other molecules. It kept only paths on which the named etchant breaks the named bond, though a water may bind the centre too, and which leave the cluster's other bonds whole. So an attack by another of the molecules, on another bond or on a capping group may be faster. Most of that search ran on a quicker network that we taught to copy the potential, which then refined the lowest. All structures are closed shells, so no path by way of radicals, or of the solid's own electrons and holes, was searched.", "structures_and_vibrations": "B3LYP-D4 in PySCF, in a C-PCM continuum of water with SMD's radii (but at least 2 Å for metals), then converged the lowest candidates, followed each saddle downhill to both its ends by relaxations in short steps, and gave the vibrations, by differences of its forces. Its basis is def2-SVP on H to F, and def2-TZVP on heavier atoms without the main groups' f functions, with diffuse functions on N, chalcogens and halogens. Every structure, vibration and energy here is from DFT or beyond. ", "energies": "Final energies are single points by PySCF, in the def2-TZVPD basis with density fitting, in SMD's continuum of water at 25 °C, with SMD18's radii for Br and I and at least 2 Å for each metal. Elements past Kr have def2's scalar-relativistic core potentials, and there is no other relativity, no spin–orbit coupling and no counterpoise correction. The second continuum is C-PCM, with 1.2 times the van der Waals radii (1.32 Å for H, and at least 2.4 Å for metals) and no surface tensions. The values in a vacuum are on the same structures. There most ions with two or more negative charges don't bind their last electrons, which only the basis holds in. CCSD(T) is a composite estimate of its basis limit in a vacuum, with ωB97M-V's solvation energy added: Hartree–Fock in quadruple zeta, MP2's correlation extrapolated from triple and quadruple zeta (both by PySCF), and Psi4's DLPNO-CCSD(T) less its local MP2 in triple zeta, with its normal cut-offs, but for a tight one on pairs and looser ones on triples. The bases are jun-cc-pV(n+d)Z for H, B to F and Al to Cl, cc-pwCVnZ for the d block, and aug-cc-pwCVnZ less its highest diffuse shell for the heavier p block, with core potentials from Cu on. The d block's outer cores and the heavier p block's d shells are correlated, and other cores are frozen. On 14 small reactions of ours, the local approximation was 0.014 eV (0.6% of their mean size) from canonical CCSD(T) on average, and at most 0.04 eV (3%), and bound every complex a little too weakly.", "charges_and_bond_orders": "Charges, Wiberg's bond orders (both in intrinsic atomic orbitals) and frontier levels are ωB97M-V's in SMD. Atoms are numbered by their lines in that point's own structure, and angles are in degrees.", "free_energies": "A free energy adds to each method's energy the zero-point and thermal terms of a rigid rotor and harmonic oscillator, with Grimme's free-rotor entropy for soft modes, at 1 mol/L. Each state is the lowest arrangement that was found for it, with no symmetry number or entropy of conformers, so values are for one bond. Changes of conformer and of hydrogen bonds, the moves of protons away from an intermediate's centre or within the reactants' and products' complexes, and a metal's uptake of water are all taken to be fast.", "barriers_and_rates": "The barrier is the largest rise in free energy along the path, from the separate reactants, their complex, or any intermediate that is reached before that rise's top. B3LYP-D4, with estimated thermal terms, judges which minima off the path are so reached. But where such a minimum seemed deep enough to raise the barrier, and its way in lay within about 30 kJ/mol of that top, ωB97M-V at 25 °C settles it for all methods. Every method's barrier is along the path that is lowest by ωB97M-V, which needn't be its own lowest. Rates are Eyring's, with no tunnelling or recrossing. The continuum is that of pure water at 25 °C at every temperature, which is a rough stand-in for a hot or concentrated bath, and its own entropy is counted in the energy. Bringing molecules together costs a gas's entropy here, so a barrier from the separate reactants probably grows too fast with temperature, by roughly 15 kJ/mol in 100 K, and these rates give no reliable activation energy."}, "known_errors": "These calculations missed their check against measurements, in every method. On 31 measured rates of molecules in water, ωB97M-V's barriers are 13 kJ/mol (17%) off on average, which is over a hundredfold in rate. It orders 49 of 53 clearly different pairs of molecules' rates rightly, but its differences are about as far off as the measured ones are large. Against 19 etch rates of Si, Ge and their compounds, each taken as one site's barrier, it's 27 kJ/mol (30%) off, and orders only 16 of 21 clear pairs rightly, so it doesn't predict selectivities. Its 22 activation energies are 30 kJ/mol (51%) too low on average. No molecule tested an oxidation, fluoride's attack on Si, or any bond of Si or Ge but Si–O, and nothing tested HfO₂, ZrO₂, a low-k film or any III–V compound but AlN. For Si–O bonds, ωB97M-V's barriers are 13 kJ/mol (19%) too high on average for four methylsiloxanes with H₃O⁺ and OH⁻, but 30 (30%) too low against six etch rates of silica. In our own tests, three new searches in place of the one, with an earlier and less thorough way of following them up, moved 102 barriers by 4 kJ/mol (6%) on average, 13 of them by over 10, and by at most 26. Converging and vibrating the structures again in a triple-zeta basis on every atom moved 21 smaller cases' barriers by 1.2 kJ/mol (1.4%) on average, and by at most 4. The forces leave out the grid's response. Adding it, on a finer grid, moved 34 structures' free energies by 0.3 kJ/mol on average (0.4% of a typical barrier), and by at most 3.", "separate_reactants": {"about": "The zero of every level is the cluster alone at 1 mol/L, and the etchant together with its waters at 1 mol/L, each in the continuum. That leaves out the coming together of HF and H₃O⁺ from a dilute bath, whose free energy is +21 kJ/mol by ωB97M-V at 1 mol/L, from three waters round each.", "cluster": {"centre": "Si2", "centre's_charge": 2.09, "centre's_neighbours": [{"atoms": "Si2–O3", "group": "OH, which leaves", "length_ang": 1.606, "bond_order": 0.8, "charge": -0.91, "hydrogen_bonds_accepted": 0}, {"atoms": "Si2–O1", "group": "OH", "length_ang": 1.606, "bond_order": 0.8, "charge": -0.91, "hydrogen_bonds_accepted": 0, "angle_from_the_leaving_atom": 106}, {"atoms": "Si2–F4", "group": "F", "length_ang": 1.599, "bond_order": 0.64, "charge": -0.58, "hydrogen_bonds_accepted": 0, "angle_from_the_leaving_atom": 112}, {"atoms": "Si2–F5", "group": "F", "length_ang": 1.599, "bond_order": 0.64, "charge": -0.58, "hydrogen_bonds_accepted": 0, "angle_from_the_leaving_atom": 112}], "highest_filled_eV": -12.436, "lowest_empty_eV": 0.574}, "etchant_with_its_waters": {"molecules": "HF + H₃O⁺ + 3 H₂O", "highest_filled_eV": -12.274, "imaginary_modes_counted_as_real_per_cm": ["30i"]}}, "mechanism": "associative: the centre takes a new group, and the bond breaks afterwards", "lowest_path_found": [{"point": "the reactants' complex", "molecules": "SiH₂O₂F₂ + F⁻ + 2 H₃O⁺ + 2 H₂O", "free_energy_at_25_C_kJ_per_mol": {"ωB97M-V": 30.1, "PBE0-D3(BJ)": 25.4, "r²SCAN-D4": 23.7, "LC-ωPBE-D3(BJ)": 30.6, "CCSD(T)": 33.4}, "energy_without_thermal_terms_by_ωB97M-V_kJ_per_mol": -36.6, "centre": "Si2", "centre's_charge": 2.07, "centre's_neighbours": [{"atoms": "Si2–O5", "group": "OH, which leaves", "length_ang": 1.614, "bond_order": 0.78, "charge": -0.9, "hydrogen_bonds_accepted": 1}, {"atoms": "Si2–O1", "group": "OH", "length_ang": 1.602, "bond_order": 0.82, "charge": -0.93, "hydrogen_bonds_accepted": 0, "angle_from_the_leaving_atom": 116}, {"atoms": "Si2–F3", "group": "F", "length_ang": 1.598, "bond_order": 0.64, "charge": -0.58, "hydrogen_bonds_accepted": 0, "angle_from_the_leaving_atom": 111}, {"atoms": "Si2–F4", "group": "F", "length_ang": 1.599, "bond_order": 0.63, "charge": -0.58, "hydrogen_bonds_accepted": 0, "angle_from_the_leaving_atom": 105}]}, {"point": "saddle 1", "what": "Between the two ends of its descents, Si2–F6 forms and H13 moves from F6 to O10.", "unstable_mode_per_cm": "225i", "that_mode_mostly_changes": ["F6–H13", "Si2–F6", "O10–H13"], "free_energy_at_25_C_kJ_per_mol": {"ωB97M-V": 44.8, "PBE0-D3(BJ)": 48.0, "r²SCAN-D4": 43.0, "LC-ωPBE-D3(BJ)": 50.3, "CCSD(T)": 51.1, "ωB97M-V in C-PCM": 54.2}, "energy_without_thermal_terms_by_ωB97M-V_kJ_per_mol": -21.8, "centre": "Si2", "centre's_charge": 2.04, "centre's_neighbours": [{"atoms": "Si2–O5", "group": "OH, which leaves", "length_ang": 1.631, "bond_order": 0.76, "charge": -0.88, "hydrogen_bonds_accepted": 1}, {"atoms": "Si2–O1", "group": "OH", "length_ang": 1.64, "bond_order": 0.73, "charge": -0.87, "hydrogen_bonds_accepted": 1, "angle_from_the_leaving_atom": 120}, {"atoms": "Si2–F3", "group": "F", "length_ang": 1.617, "bond_order": 0.6, "charge": -0.6, "hydrogen_bonds_accepted": 0, "angle_from_the_leaving_atom": 98}, {"atoms": "Si2–F4", "group": "F", "length_ang": 1.597, "bond_order": 0.65, "charge": -0.57, "hydrogen_bonds_accepted": 0, "angle_from_the_leaving_atom": 117}, {"atoms": "Si2–F6", "group": "F", "length_ang": 2.274, "bond_order": 0.18, "charge": -0.59, "hydrogen_bonds_accepted": 1, "angle_from_the_leaving_atom": 82}], "other_changing_bonds": [{"atoms": "F6–H13", "length_ang": 1.174, "bond_order": 0.38}, {"atoms": "O10–H13", "length_ang": 1.176, "bond_order": 0.45}]}, {"point": "intermediate 1", "what": "an adduct", "molecules": "SiH₂O₂F₃⁻ + 2 H₃O⁺ + 2 H₂O", "free_energy_at_25_C_kJ_per_mol": {"ωB97M-V": 19.3, "PBE0-D3(BJ)": 23.4, "r²SCAN-D4": 18.3, "LC-ωPBE-D3(BJ)": 25.7, "CCSD(T)": 23.4, "ωB97M-V in C-PCM": 39.1}, "energy_without_thermal_terms_by_ωB97M-V_kJ_per_mol": -67.0, "centre": "Si2", "centre's_charge": 2.02, "centre's_neighbours": [{"atoms": "Si2–O5", "group": "OH, which leaves", "length_ang": 1.685, "bond_order": 0.66, "charge": -0.85, "hydrogen_bonds_accepted": 1}, {"atoms": "Si2–O1", "group": "OH", "length_ang": 1.685, "bond_order": 0.66, "charge": -0.85, "hydrogen_bonds_accepted": 1, "angle_from_the_leaving_atom": 120}, {"atoms": "Si2–F3", "group": "F", "length_ang": 1.633, "bond_order": 0.61, "charge": -0.6, "hydrogen_bonds_accepted": 0, "angle_from_the_leaving_atom": 120}, {"atoms": "Si2–F4", "group": "F", "length_ang": 1.695, "bond_order": 0.52, "charge": -0.65, "hydrogen_bonds_accepted": 0, "angle_from_the_leaving_atom": 92}, {"atoms": "Si2–F6", "group": "F", "length_ang": 1.699, "bond_order": 0.49, "charge": -0.62, "hydrogen_bonds_accepted": 1, "angle_from_the_leaving_atom": 89}]}, {"point": "saddle 2", "what": "Between the two ends of its descents, H12 moves from O10 to O5.", "unstable_mode_per_cm": "291i", "that_mode_mostly_changes": ["O5–H12", "O10–H12"], "free_energy_at_25_C_kJ_per_mol": {"ωB97M-V": 19.7, "PBE0-D3(BJ)": 23.1, "r²SCAN-D4": 14.8, "LC-ωPBE-D3(BJ)": 23.1, "CCSD(T)": 23.0, "ωB97M-V in C-PCM": 30.9}, "energy_without_thermal_terms_by_ωB97M-V_kJ_per_mol": -45.5, "centre": "Si2", "centre's_charge": 2.03, "centre's_neighbours": [{"atoms": "Si2–O5", "group": "OH, which leaves", "length_ang": 1.687, "bond_order": 0.63, "charge": -0.81, "hydrogen_bonds_accepted": 1}, {"atoms": "Si2–O1", "group": "OH", "length_ang": 1.688, "bond_order": 0.65, "charge": -0.84, "hydrogen_bonds_accepted": 1, "angle_from_the_leaving_atom": 121}, {"atoms": "Si2–F3", "group": "F", "length_ang": 1.633, "bond_order": 0.61, "charge": -0.6, "hydrogen_bonds_accepted": 0, "angle_from_the_leaving_atom": 119}, {"atoms": "Si2–F4", "group": "F", "length_ang": 1.689, "bond_order": 0.51, "charge": -0.63, "hydrogen_bonds_accepted": 1, "angle_from_the_leaving_atom": 89}, {"atoms": "Si2–F6", "group": "F", "length_ang": 1.687, "bond_order": 0.53, "charge": -0.64, "hydrogen_bonds_accepted": 0, "angle_from_the_leaving_atom": 91}], "other_changing_bonds": [{"atoms": "O5–H12", "length_ang": 1.255, "bond_order": 0.37}, {"atoms": "O10–H12", "length_ang": 1.163, "bond_order": 0.46}], "other_imaginary_modes_counted_as_real_per_cm": ["84i", "60i"]}, {"point": "intermediate 2", "what": "an adduct", "molecules": "SiH₃O₂F₃ + H₃O⁺ + 3 H₂O", "free_energy_at_25_C_kJ_per_mol": {"ωB97M-V": 5.8, "PBE0-D3(BJ)": 10.8, "r²SCAN-D4": 7.7, "LC-ωPBE-D3(BJ)": 11.5, "CCSD(T)": 5.5, "ωB97M-V in C-PCM": 11.6}, "energy_without_thermal_terms_by_ωB97M-V_kJ_per_mol": -68.7, "note": "It's the same molecule as intermediate 3, but for its conformer and any protons away from the centre, with a like group named as the one that leaves. So no saddle need be crossed between them.", "centre": "Si2", "centre's_charge": 2.05, "centre's_neighbours": [{"atoms": "Si2–O5", "group": "OH₂, which leaves", "length_ang": 1.846, "bond_order": 0.43, "charge": -0.71, "hydrogen_bonds_accepted": 0}, {"atoms": "Si2–O1", "group": "OH", "length_ang": 1.662, "bond_order": 0.69, "charge": -0.87, "hydrogen_bonds_accepted": 1, "angle_from_the_leaving_atom": 89}, {"atoms": "Si2–F3", "group": "F", "length_ang": 1.664, "bond_order": 0.56, "charge": -0.62, "hydrogen_bonds_accepted": 0, "angle_from_the_leaving_atom": 176}, {"atoms": "Si2–F4", "group": "F", "length_ang": 1.622, "bond_order": 0.61, "charge": -0.59, "hydrogen_bonds_accepted": 0, "angle_from_the_leaving_atom": 86}, {"atoms": "Si2–F6", "group": "F", "length_ang": 1.622, "bond_order": 0.61, "charge": -0.59, "hydrogen_bonds_accepted": 0, "angle_from_the_leaving_atom": 86}]}, {"point": "saddle 3", "what": "Between the two ends of its descents, Si2–O5 breaks.", "unstable_mode_per_cm": "96i", "that_mode_mostly_changes": ["Si2–O5"], "free_energy_at_25_C_kJ_per_mol": {"ωB97M-V": 22.1, "PBE0-D3(BJ)": 31.1, "r²SCAN-D4": 25.7, "LC-ωPBE-D3(BJ)": 34.8, "CCSD(T)": 21.0, "ωB97M-V in C-PCM": 23.7}, "energy_without_thermal_terms_by_ωB97M-V_kJ_per_mol": -49.5, "centre": "Si2", "centre's_charge": 2.08, "centre's_neighbours": [{"atoms": "Si2–O5", "group": "OH₂, which leaves", "length_ang": 2.436, "bond_order": 0.17, "charge": -0.74, "hydrogen_bonds_accepted": 0}, {"atoms": "Si2–O1", "group": "OH", "length_ang": 1.604, "bond_order": 0.81, "charge": -0.9, "hydrogen_bonds_accepted": 1, "angle_from_the_leaving_atom": 83}, {"atoms": "Si2–F3", "group": "F", "length_ang": 1.613, "bond_order": 0.61, "charge": -0.6, "hydrogen_bonds_accepted": 0, "angle_from_the_leaving_atom": 176}, {"atoms": "Si2–F4", "group": "F", "length_ang": 1.594, "bond_order": 0.64, "charge": -0.57, "hydrogen_bonds_accepted": 0, "angle_from_the_leaving_atom": 77}, {"atoms": "Si2–F6", "group": "F", "length_ang": 1.595, "bond_order": 0.64, "charge": -0.57, "hydrogen_bonds_accepted": 0, "angle_from_the_leaving_atom": 79}]}, {"point": "the products' complex", "molecules": "SiHOF₃ + H₃O⁺ + 4 H₂O", "free_energy_at_25_C_kJ_per_mol": {"ωB97M-V": 8.7, "PBE0-D3(BJ)": 10.5, "r²SCAN-D4": 9.4, "LC-ωPBE-D3(BJ)": 15.4, "CCSD(T)": 3.7, "ωB97M-V in C-PCM": 10.8}, "energy_without_thermal_terms_by_ωB97M-V_kJ_per_mol": -54.5, "centre": "Si2", "centre's_charge": 2.13, "centre's_neighbours": [{"atoms": "Si2–O5", "group": "OH₂, which leaves", "length_ang": 3.654, "bond_order": 0, "charge": -0.71, "hydrogen_bonds_accepted": 2}, {"atoms": "Si2–O1", "group": "OH", "length_ang": 1.581, "bond_order": 0.87, "charge": -0.93, "hydrogen_bonds_accepted": 0}, {"atoms": "Si2–F3", "group": "F", "length_ang": 1.587, "bond_order": 0.66, "charge": -0.57, "hydrogen_bonds_accepted": 0}, {"atoms": "Si2–F4", "group": "F", "length_ang": 1.589, "bond_order": 0.65, "charge": -0.57, "hydrogen_bonds_accepted": 0}, {"atoms": "Si2–F6", "group": "F", "length_ang": 1.592, "bond_order": 0.65, "charge": -0.57, "hydrogen_bonds_accepted": 0}]}], "barrier": {"at_25_C_kJ_per_mol": {"ωB97M-V": 44.8, "PBE0-D3(BJ)": 48.0, "r²SCAN-D4": 43.0, "LC-ωPBE-D3(BJ)": 50.3, "CCSD(T)": 51.1, "ωB97M-V in C-PCM": 54.2}, "range_over_the_methods_kJ_per_mol": 11.2, "that_range_as_percent_of_ωB97M-V's_barrier": 25, "by_ωB97M-V_it_runs": "from the separate reactants to saddle 1", "its_parts_by_ωB97M-V_kJ_per_mol": {"energy_in_a_vacuum": 13.7, "the_continuum": -35.4, "zero_point_energy": 13.5, "thermal_enthalpy": -1.4, "minus_T_times_entropy": 54.6}, "the_same_rise_by_the_structures'_B3LYP-D4_kJ_per_mol": 43.5}, "rates": [{"celsius": 25, "barrier_by_ωB97M-V_kJ_per_mol": 44.8, "log10_of_the_rate_per_second_with_1_mol_per_L_of_etchant_with_its_parts_together": {"ωB97M-V": 4.9, "PBE0-D3(BJ)": 4.4, "r²SCAN-D4": 5.3, "LC-ωPBE-D3(BJ)": 4.0, "CCSD(T)": 3.8, "ωB97M-V in C-PCM": 3.3}}, {"celsius": 80, "barrier_by_ωB97M-V_kJ_per_mol": 55.2, "log10_of_the_rate_per_second_with_1_mol_per_L_of_etchant_with_its_parts_together": {"ωB97M-V": 4.7, "PBE0-D3(BJ)": 4.2, "r²SCAN-D4": 5.0, "LC-ωPBE-D3(BJ)": 3.9, "CCSD(T)": 3.8, "ωB97M-V in C-PCM": 3.3}}], "another_path": {"mechanism": "associative: the centre takes a new group, and the bond breaks afterwards", "points": ["the reactants' complex", {"point": "saddle 4", "what": "Between the two ends of its descents, Si2–F6 forms and H15 moves from O9 to O5.", "unstable_mode_per_cm": "231i", "that_mode_mostly_changes": ["Si2–F6"], "free_energy_at_25_C_kJ_per_mol": {"ωB97M-V": 47.5, "PBE0-D3(BJ)": 52.6, "r²SCAN-D4": 45.5, "LC-ωPBE-D3(BJ)": 52.4, "CCSD(T)": 53.1, "ωB97M-V in C-PCM": 56.6}, "energy_without_thermal_terms_by_ωB97M-V_kJ_per_mol": -11.7, "centre": "Si2", "centre's_charge": 2.04, "centre's_neighbours": [{"atoms": "Si2–O5", "group": "OH, which leaves", "length_ang": 1.633, "bond_order": 0.73, "charge": -0.87, "hydrogen_bonds_accepted": 1}, {"atoms": "Si2–O1", "group": "OH", "length_ang": 1.623, "bond_order": 0.78, "charge": -0.91, "hydrogen_bonds_accepted": 0, "angle_from_the_leaving_atom": 122}, {"atoms": "Si2–F3", "group": "F", "length_ang": 1.605, "bond_order": 0.63, "charge": -0.58, "hydrogen_bonds_accepted": 0, "angle_from_the_leaving_atom": 114}, {"atoms": "Si2–F4", "group": "F", "length_ang": 1.626, "bond_order": 0.59, "charge": -0.61, "hydrogen_bonds_accepted": 0, "angle_from_the_leaving_atom": 101}, {"atoms": "Si2–F6", "group": "F", "length_ang": 2.248, "bond_order": 0.19, "charge": -0.57, "hydrogen_bonds_accepted": 1, "angle_from_the_leaving_atom": 81}], "other_changing_bonds": [{"atoms": "O5–H15", "length_ang": 1.464, "bond_order": 0.2}, {"atoms": "O9–H15", "length_ang": 1.046, "bond_order": 0.61}], "other_imaginary_modes_counted_as_real_per_cm": ["97i"]}, "intermediate 2", "saddle 3", "the products' complex"], "barrier_at_25_C_kJ_per_mol": {"ωB97M-V": 47.5, "PBE0-D3(BJ)": 52.6, "r²SCAN-D4": 45.5, "LC-ωPBE-D3(BJ)": 52.4, "CCSD(T)": 53.1, "ωB97M-V in C-PCM": 56.6}}, "other_minima": [{"point": "intermediate 3", "what": "an adduct", "molecules": "SiH₃O₂F₃ + H₃O⁺ + 3 H₂O", "free_energy_at_25_C_kJ_per_mol": {"ωB97M-V": 9.3, "PBE0-D3(BJ)": 14.6, "r²SCAN-D4": 11.6, "LC-ωPBE-D3(BJ)": 15.1, "CCSD(T)": 8.5, "ωB97M-V in C-PCM": 16.0}, "energy_without_thermal_terms_by_ωB97M-V_kJ_per_mol": -67.5, "note": "It's the same molecule as intermediate 2, but for its conformer and any protons away from the centre, with a like group named as the one that leaves. So no saddle need be crossed between them.", "centre": "Si2", "centre's_charge": 2.05, "centre's_neighbours": [{"atoms": "Si2–O5", "group": "OH, which leaves", "length_ang": 1.665, "bond_order": 0.68, "charge": -0.86, "hydrogen_bonds_accepted": 1}, {"atoms": "Si2–O1", "group": "OH₂", "length_ang": 1.834, "bond_order": 0.45, "charge": -0.72, "hydrogen_bonds_accepted": 0, "angle_from_the_leaving_atom": 89}, {"atoms": "Si2–F3", "group": "F", "length_ang": 1.623, "bond_order": 0.61, "charge": -0.59, "hydrogen_bonds_accepted": 0, "angle_from_the_leaving_atom": 120}, {"atoms": "Si2–F4", "group": "F", "length_ang": 1.667, "bond_order": 0.56, "charge": -0.63, "hydrogen_bonds_accepted": 0, "angle_from_the_leaving_atom": 94}, {"atoms": "Si2–F6", "group": "F", "length_ang": 1.622, "bond_order": 0.61, "charge": -0.59, "hydrogen_bonds_accepted": 0, "angle_from_the_leaving_atom": 120}]}], "net_reaction": {"about": "That bond's reaction with the neutral reagent, between separate molecules in the continuum with no explicit water, each at 1 mol/L but for water, which is pure. Against eight measured equilibria, ωB97M-V's net reactions are 28 kJ/mol (109%) too favourable for the four in which HF replaces a borate's OH, and 6 (47%) off on average for the rest. Against the NBS tables (Wagman et al., J. Phys. Chem. Ref. Data 11, Suppl. 2, 1982), ωB97M-V in SMD hydrates a lone HF 14 kJ/mol (43%) too weakly, and a water 4 kJ/mol (16%) too strongly, which by itself makes the side with HF too high.", "smiles": "F + O[Si](O)(F)F >> O + O[Si](F)(F)F", "free_energy_at_25_C_kJ_per_mol": {"ωB97M-V": -19.9, "PBE0-D3(BJ)": -18.9, "r²SCAN-D4": -22.8, "LC-ωPBE-D3(BJ)": -18.0, "CCSD(T)": -22.4, "ωB97M-V in C-PCM": -17.2}, "energy_without_thermal_terms_by_ωB97M-V_kJ_per_mol": -29.2}, "other_saddles_or_held_points": {"about": "These are the structures' own B3LYP-D4 energies, with no thermal terms, above the reactants' complex. None is on the paths above.", "list": [{"between": ["intermediate 3", "intermediate 1"], "is_a_saddle": true, "energy_kJ_per_mol": 5.0, "changing_bonds_ang": ["O–H 1.25", "O–H 1.17"]}, {"between": ["the reactants' complex", "intermediate 3"], "is_a_saddle": true, "energy_kJ_per_mol": 37.4, "changing_bonds_ang": ["O–H 1.47", "Si–F 2.24", "F–H 1.14", "O–H 1.21", "O–H 1.04"]}]}, "starts_in_the_search": 8865, "series": ["Si–OH, with OH or F on the centre, in which what changes is the number of F groups on the centre", "Si(OH)F₂–OH with each etchant"], "structures_ang": {"the separate cluster": ["O 0.055 1.149 -0.983", "Si -0.096 0.006 0.135", "O 0.892 -1.186 -0.295", "F 0.244 0.556 1.598", "F -1.608 -0.497 0.266", "H -0.466 1.967 -0.954", "H 0.980 -1.995 0.233"], "the reactants' complex": ["O 1.904 0.225 1.370", "Si 2.016 1.111 0.040", "F 2.771 2.459 0.447", "F 2.967 0.437 -1.056", "O 0.633 1.420 -0.733", "F 0.175 -1.688 1.242", "O 0.357 -2.486 -1.090", "O -1.943 -0.569 1.525", "O -1.585 1.863 0.704", "O -0.172 -0.526 -2.540", "H 1.270 -0.547 1.383", "H -0.190 1.641 -0.217", "H -1.010 -1.075 1.422", "H 1.276 -2.757 -1.267", "H 0.298 -2.176 -0.106", "H -1.448 2.500 1.426", "H -1.831 0.402 1.237", "H -2.204 -0.577 2.464", "H -2.333 2.211 0.188", "H 0.045 0.262 -1.989", "H 0.126 -1.663 -1.722", "H -1.123 -0.466 -2.729"], "saddle 1": ["O -0.551 0.902 1.619", "Si -1.884 -0.020 1.369", "F -1.828 -0.892 2.730", "F -3.284 0.725 1.561", "O -1.849 -1.248 0.296", "F -1.944 1.220 -0.536", "O 1.766 -0.376 1.004", "O 0.696 -2.567 0.343", "O 2.184 0.910 -1.227", "O -0.304 1.074 -2.212", "H -0.451 1.669 1.030", "H -1.961 -1.020 -0.640", "H -1.113 1.162 -1.363", "H 0.986 0.124 1.376", "H 1.393 -1.319 0.745", "H 2.000 0.103 0.140", "H -0.253 -2.317 0.307", "H 0.758 -3.260 1.021", "H 2.592 1.780 -1.073", "H 2.775 0.455 -1.851", "H 0.626 1.047 -1.841", "H -0.356 1.848 -2.798"], "intermediate 1": ["O -2.003 -0.564 -0.339", "Si -1.338 -1.634 0.781", "F -1.886 -3.170 0.872", "F -2.460 -1.167 1.961", "O -0.047 -1.150 1.749", "F -0.222 -2.124 -0.403", "O 1.594 -0.596 -1.658", "O -0.462 1.018 -1.654", "O 0.470 2.543 0.289", "O 1.816 0.327 0.779", "H -2.769 -0.067 -0.011", "H -0.305 -0.808 2.620", "H 0.963 3.349 0.061", "H 2.248 -0.824 -2.338", "H 1.097 -1.409 -1.429", "H 1.375 1.229 0.684", "H -1.118 0.386 -1.174", "H 0.361 0.459 -1.835", "H -0.175 1.697 -0.967", "H -0.174 2.808 0.968", "H 1.925 -0.015 -0.165", "H 1.109 -0.288 1.208"], "saddle 2": ["O 0.299 1.720 -1.198", "Si -0.270 0.193 -1.638", "F -1.294 0.034 -2.900", "F -1.588 0.424 -0.606", "O 0.161 -1.173 -0.746", "F 1.043 -0.034 -2.673", "O -1.400 0.836 2.101", "O 2.153 -2.735 -1.454", "O 0.149 2.646 1.137", "O -0.279 -1.537 1.602", "H 1.129 1.986 -1.626", "H -0.102 -1.379 0.464", "H -1.992 0.764 1.327", "H 2.140 -3.554 -0.933", "H -0.276 3.524 1.144", "H -1.964 1.019 2.871", "H 0.947 -1.728 -1.038", "H 3.032 -2.355 -1.296", "H 0.203 2.309 0.146", "H -0.467 1.990 1.630", "H -0.925 -2.252 1.734", "H -0.698 -0.698 1.951"], "intermediate 2": ["O -1.404 -0.565 1.170", "Si -2.312 0.331 0.105", "F -3.764 -0.058 0.820", "F -2.532 1.914 0.379", "O -0.762 0.822 -0.768", "F -2.765 -0.324 -1.308", "O 1.142 -0.285 1.669", "O 2.354 -1.590 -0.104", "O 1.074 2.155 0.650", "O 0.530 -1.046 -2.091", "H -1.904 -1.028 1.862", "H 0.761 2.885 1.210", "H 0.157 -0.461 1.517", "H 1.262 0.674 1.397", "H -0.094 1.385 -0.281", "H -0.052 -1.788 -2.325", "H 1.664 -0.862 0.964", "H 2.419 -2.542 0.078", "H 1.840 2.502 0.164", "H 1.759 -1.502 -0.887", "H 0.890 -0.729 -2.936", "H -0.265 0.114 -1.287"], "saddle 3": ["O -0.834 1.383 0.810", "Si -2.216 0.631 0.490", "F -3.197 1.884 0.230", "F -3.001 -0.103 1.667", "O -0.882 -1.370 0.873", "F -2.364 -0.120 -0.909", "O 0.478 -1.922 -1.495", "O 1.316 0.033 1.724", "O 2.028 0.050 -0.785", "O 0.758 2.158 -1.426", "H -0.048 0.926 1.206", "H -0.452 -1.674 0.040", "H 0.916 -2.780 -1.617", "H -1.442 -2.108 1.161", "H 1.472 -0.722 -1.139", "H -0.044 -1.779 -2.302", "H 0.802 -0.787 1.862", "H 1.840 0.191 2.526", "H 1.899 0.030 0.218", "H 1.568 0.924 -1.099", "H 0.129 2.176 -0.676", "H 1.271 2.980 -1.358"], "the products' complex": ["O -2.484 -0.393 0.745", "Si -2.200 1.051 0.165", "F -3.575 1.820 -0.034", "F -1.307 1.973 1.101", "O -0.580 -2.128 0.955", "F -1.472 1.048 -1.251", "O 0.591 -1.608 -1.487", "O 0.996 -0.201 2.124", "O 1.824 0.333 -0.221", "O 1.123 2.680 -1.010", "H -1.772 -1.109 0.847", "H -0.160 -2.145 0.063", "H 1.170 -2.236 -1.949", "H -0.806 -3.044 1.180", "H 1.369 -0.373 -0.781", "H -0.068 -1.330 -2.146", "H 0.453 -0.997 1.911", "H 1.706 -0.512 2.707", "H 1.518 0.177 0.756", "H 1.528 1.259 -0.541", "H 1.809 3.095 -1.558", "H 0.336 2.640 -1.576"], "saddle 4": ["O 0.986 2.933 1.144", "Si 0.185 2.066 0.030", "F -1.416 2.056 0.141", "F 0.341 3.082 -1.229", "O 0.812 0.697 -0.601", "F -0.072 0.714 1.808", "O -1.934 -0.709 1.936", "O -1.271 -2.670 0.219", "O 1.107 -1.667 0.179", "O 1.749 0.632 -3.026", "H 1.030 2.555 2.036", "H 0.187 -2.113 0.189", "H -0.986 0.036 1.857", "H -2.742 -0.244 1.657", "H 0.980 -0.662 -0.084", "H -1.799 -1.459 1.295", "H 1.161 0.722 -1.553", "H -1.698 -2.661 -0.655", "H 1.467 -1.705 1.084", "H -1.345 -3.585 0.541", "H 1.043 0.537 -3.687", "H 2.216 1.445 -3.280"], "intermediate 3": ["O -0.961 -1.160 -0.204", "Si -1.520 -0.593 -1.857", "F -3.020 -0.561 -1.236", "F -2.073 -0.154 -3.366", "O -0.540 0.745 -1.707", "F -0.905 -1.980 -2.428", "O 1.509 -1.751 0.033", "O -1.408 0.447 1.916", "O 0.359 1.755 0.492", "O 2.660 0.636 0.892", "H -1.224 -0.627 0.594", "H -0.554 1.363 -2.456", "H -2.277 0.867 2.027", "H 1.282 1.360 0.675", "H 1.993 -0.970 0.386", "H 1.677 -2.472 0.661", "H -1.169 0.095 2.789", "H 0.031 -1.416 -0.091", "H -0.283 1.350 1.158", "H 0.052 1.395 -0.410", "H 2.996 0.693 1.803", "H 3.375 0.979 0.330"]}, "run_times": ["search by a learned potential (OrbMol-v2) plus a model of solvation, 2 runs (15 to 22 atoms): 392 to 1,085 s each on 16 vCPUs (AMD EPYC).", "convergence of saddles, with the descents to their ends, by B3LYP-D4 in C-PCM water, in PySCF, 8 runs (22 atoms): 211 to 499 s each on 8 vCPUs (AMD EPYC, Intel Xeon).", "relaxation of the lowest candidates by B3LYP-D4 in C-PCM water, in PySCF, 6 runs (22 atoms): 79 to 387 s each on 8 vCPUs (AMD EPYC, Intel Xeon).", "vibrations by B3LYP-D4 in C-PCM water, in PySCF, 9 runs (22 atoms): 374 to 690 s each on 16 vCPUs (AMD EPYC).", "def2-TZVPD single points in PySCF, in four functionals in SMD water, and in ωB97M-V also in C-PCM and a vacuum, 16 runs (2 to 22 atoms): 11 to 697 s each on 4 vCPUs (AMD EPYC, Intel Xeon).", "search by a learned potential (OrbMol-v2) plus a model of solvation, 4 runs (2 to 7 atoms): 10 to 118 s each on 4 vCPUs (AMD EPYC).", "relaxation of the lowest candidates by B3LYP-D4 in C-PCM water, in PySCF, 5 runs (2 to 15 atoms): 12 to 165 s each on 4 vCPUs (AMD EPYC, Intel Xeon).", "vibrations by B3LYP-D4 in C-PCM water, in PySCF, 5 runs (2 to 15 atoms): 7 to 311 s each on 4 vCPUs (AMD EPYC)."]}